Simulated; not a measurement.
{"formula": "Ba3SnBr2", "space_group": "Immm", "property": "electric field gradients and quadrupole couplings", "method": {"name": "r²SCAN+rVV10", "program": "dft", "known_error": "In our tests on 74 crystals, 83 quadrupole couplings of various elements lay typically 10% from the measured ones, and within 25% four times in five, though small ones can be far off."}, "notes": ["The gradients are for atoms at rest. Vzz is the tensor's principal value of largest size. A coupling is the size of eQVzz/h, for the isotope's tabulated quadrupole moment Q (Stone, IAEA, INDC(NDS)-0833, 2021). A site's number counts its element's sites in the structure's order.", "Spin–orbit coupling is left out, which can move the gradients at and beside Sn. In our tests it moved some heavy elements' by next to nothing, and Bi's in Bi₂Se₃ by over half."], "caution": "Some of these results are doubtful; see the notes after them.", "structure": {"cell": {"a": 4.999, "b": 6.823, "c": 14.264}, "sites": [["Ba", "2a", 0, 0, 0], ["Ba", "4i", 0, 0, 0.3391], ["Sn", "2d", 0.5, 0, 0.5], ["Br", "4j", 0.5, 0, 0.1671]], "relaxed_in": "r²SCAN+rVV10", "starting_structure": "a calculated one from the Alexandria database"}, "values": {"sites": {"Ba1": {"Vzz_1e21_V_per_m2": -20.7, "asymmetry": 0.12, "isotope": "137Ba", "quadrupole_coupling_size_MHz": 118, "highest_NQR_line_MHz": 59.2}, "Ba2": {"Vzz_1e21_V_per_m2": -7.37, "asymmetry": 0.98, "isotope": "137Ba", "quadrupole_coupling_size_MHz": 42.0, "highest_NQR_line_MHz": 24.2}, "Sn": {"Vzz_1e21_V_per_m2": -4.17, "asymmetry": 0.61}, "Br": {"Vzz_1e21_V_per_m2": 2.31, "asymmetry": 0.58, "Vzz_axis": "along a", "isotope": "79Br", "quadrupole_coupling_size_MHz": 17.2, "highest_NQR_line_MHz": 9.1}}}, "ground_state": {"method": "r²SCAN+rVV10", "program": "dft", "energy_above_hull_meV_per_atom": 35, "magnetic_order": "none"}, "notes_on_the_results": {"notes": ["By Löwdin's projections, Br's p orbital along the axis of Vzz holds 1.79 electrons, and the two across it 1.80 each on average. These counts move charge from anions to cations, so they compare only between sites with like neighbours, and to about 0.03 electron. In our tests an imbalance of under 0.2 electron followed the gradient poorly.", "At Ba1, Ba2 and Sn, a coarser mesh of k-points may change the gradient by up to a quarter, or by 0.04 × 10²¹ V/m² where it is small.", "Where the asymmetry is near 1, Vzz's sign and axis say little.", "The remaining notes are on the crystal's structure and ground state.", "The ground state's bands, in r²SCAN+rVV10, touch or overlap only slightly, and that functional can close a real gap."]}, "run_times": {"this_property": ["r²SCAN+rVV10 single point with electric field gradients, 2 runs (6 atoms): 18 s (1,728 k-points) and 22 s (960 k-points) on 16 vCPUs (Intel Xeon).", "r²SCAN+rVV10 single point (6 atoms, 432 k-points): 42 s on 4 vCPUs (Intel Xeon).", "Together these used 13 vCPU-minutes."]}}